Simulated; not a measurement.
{"formula": "BaLaAuS3", "space_group": "Pnma", "property": "electric field gradients and quadrupole couplings", "method": {"name": "r²SCAN+rVV10", "program": "dft", "known_error": "These runs use's own PAW data, which differ from the ground state's."}, "notes": ["The gradients are for atoms at rest. Vzz is the tensor's principal value of largest size. A coupling is the size of eQVzz/h, for the isotope's tabulated quadrupole moment Q (Stone, IAEA, INDC(NDS)-0833, 2021). A site's number counts its element's sites in the structure's order.", "Spin–orbit coupling is left out, which can move the gradients at and beside Au. In our tests it moved some heavy elements' by next to nothing, and Bi's in Bi₂Se₃ by over half.", "The remaining notes are on the crystal's structure and ground state.", "The gap in r²SCAN+rVV10 is typically 20 to 30% too narrow, by our tests."], "caution": "Some of these results are doubtful; see the notes after them.", "values": {"sites": {"Ba": {"Vzz_1e21_V_per_m2": 1.11, "asymmetry": 0.16, "isotope": "137Ba", "quadrupole_coupling_size_MHz": 6.31, "highest_NQR_line_MHz": 3.17}, "La": {"Vzz_1e21_V_per_m2": 6.35, "asymmetry": 0.46, "isotope": "139La", "quadrupole_coupling_size_MHz": 31.6, "highest_NQR_line_MHz": 6.62}, "Au": {"Vzz_1e21_V_per_m2": 47.4, "asymmetry": 0.15, "Vzz_axis": "at 87° to its shortest bond (to S)", "isotope": "197Au", "quadrupole_coupling_size_MHz": 627, "highest_NQR_line_MHz": 315}, "S1": {"Vzz_1e21_V_per_m2": -1.08, "asymmetry": 0.85, "isotope": "33S", "quadrupole_coupling_size_MHz": 1.81, "highest_NQR_line_MHz": 1.01}, "S2": {"Vzz_1e21_V_per_m2": 9.75, "asymmetry": 0.95, "isotope": "33S", "quadrupole_coupling_size_MHz": 16.4, "highest_NQR_line_MHz": 9.33}, "S3": {"Vzz_1e21_V_per_m2": 8.21, "asymmetry": 0.01, "isotope": "33S", "quadrupole_coupling_size_MHz": 13.8, "highest_NQR_line_MHz": 6.89}}}, "structure": {"cell": {"a": 11.899, "b": 4.282, "c": 11.757}, "sites": [["Ba", "4c", 0.1828, 0.25, 0.0103], ["La", "4c", 0.0061, 0.25, 0.326], ["Au", "4c", 0.2858, 0.25, 0.7486], ["S", "4c", 0.1117, 0.25, 0.5543], ["S", "4c", 0.288, 0.25, 0.3063], ["S", "4c", 0.4682, 0.25, 0.6496]], "relaxed_in": "r²SCAN+rVV10", "starting_structure": "a calculated one from the Open Quantum Materials Database"}, "ground_state": {"method": "r²SCAN+rVV10", "program": "dft", "energy_above_hull_meV_per_atom": 40, "magnetic_order": "none"}, "notes_on_the_results": {"notes": ["Among the atoms of Au, Vzz lies along 2 different directions.", "By Löwdin's projections in the DFT code, Au's d orbitals hold 9.64 electrons, and dxy + dx²−y² − (dxz + dyz)/2 − dz² is −0.02, with z along the axis of Vzz. These counts move charge from anions to cations, so they compare only between sites with like neighbours, and to about 0.03 electron. A positive imbalance makes Vzz more positive, but uneven p orbitals, which aren't counted, often outweigh it.", "The gradient at Au is less sure than the known error says. Those of linear gold(I) were 11 to 38% too small, and those of square-planar gold(III) up to 1.9 mm/s off, most of all where the measured one is near zero.", "Where the asymmetry is near 1, Vzz's sign and axis say little."]}, "run_times": {"this_property": ["r²SCAN+rVV10 single point with electric field gradients (24 atoms, 84 k-points): 97 s on 4 vCPUs (Intel Xeon).", "r²SCAN+rVV10 single point (24 atoms, 84 k-points): 40 s on 16 vCPUs (Intel Xeon).", "Together these used 17 vCPU-minutes."]}}